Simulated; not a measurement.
{"formula": "MgO", "space_group": "Fm-3m", "property": "a dopant's or impurity's charge states, levels and formation energy", "of": {"defect": "Ca on Mg's site"}, "series": ["Guests on Mg's site in MgO (Fm-3m)", "Ca on Mg's site in different crystals"], "results": {"r²SCAN": {"method": {"name": "r²SCAN supercell at one k-point, searched from several starting structures in PBEsol, corrected for its size, and set against HSE06's band edges, with the energies of the states that are stable or nearly so from a larger supercell of 160 atoms", "program": "VASP 6.6.1 for the supercells and the alignment of the band edges, and our DFT code for the host's permittivities, gap in HSE06 and competing phases, with our own scripts for the search, the relaxations and the size correction", "known_error": "As it's run here, against 16 measured levels of s and p elements on a site (12 in Si or Ge), this method was 0.09 eV off on average, or 7% of the gap (34% at worst), where guessing mid-gap is 31% off. That passed our mark. It gave no value for 2 more. The tests of the method as it's run here weren't blind: the calculation, and our rules for which values count, were refined after results on those cases had been seen, though nothing was fitted to them. Formation energies were checked only for 8 interstitial 3d metals in Si, and were 0.43 eV (16%) from measured ones on average, and mostly too low.", "formation_energies": "They are VASP's, all lowered by 0.13 eV, which is our DFT code's difference from it on single points at a charge of 0, each with its own elements. That is because VASP's PAW files here are lighter."}, "values": {"host_band_gap_in_HSE06_eV": 6.54, "stable_charges": [0], "transition_levels": [], "formation_energy_with_fermi_level_at_valence_band_top_eV": {"0": 1.09}, "formation_energy_with_fermi_level_in_mid_gap_eV": 1.09, "growth_for_these_energies": {"favours_the_defect": "most", "chemical_potentials_from_elements_at_0_K_eV": {"Ca": -0.47, "Mg": 0.0}, "in_equilibrium_with": ["solid CaO from the Materials Project"]}}, "bader_charges": {"method": "Bader's partition of r²SCAN's density in our DFT code, on VASP's structures and spins, in units of e. They are usually much smaller than formal charges.", "by_the_cell's_charge": {"0": {"guest": 1.47, "atom_that_it_replaces": 1.74, "nearest_neighbours": [{"element": "O", "count": 6, "mean_charge": -1.69, "in_the_perfect_crystal": -1.74}]}}}, "second_code": {"method": "Our DFT code repeated the stable states in r²SCAN as single points on VASP's structures and spins, with its own PAW files and its own energies of the elements. It then searched each for a lower electronic state, with the spin free and the atoms held. The structures, the band edges, any change in a larger supercell and any hydrogen-like estimate are taken from the first calculation, so those aren't checked. For a localised carrier only the closed shell at its structure was repeated, since its energy is taken from that.", "formation_energy_from_the_elements_in_mid_gap": {"VASP_eV": 0.76, "dft_eV": 0.63, "difference_as_percent": -17.3}, "search_by_charge": {"0": "It found no state more than 0.05 eV lower."}}}, "HSE06": {"method": {"name": "HSE06 supercell at one k-point, with the atoms relaxed from where r²SCAN left them after a search in PBEsol, and corrected for its size, with r²SCAN's changes of energy in a larger supercell of 160 atoms", "program": "Our DFT code, after the semilocal runs in VASP 6.6.1, with our own scripts for the search, the relaxations and the size correction", "known_error": "As it's run here, against 18 measured levels of s and p elements on a site (13 in Si or Ge), this method was 0.08 eV off on average, or 9% of the gap (36% at worst), and mostly too high, where guessing mid-gap is 32% off. That passed our mark. The tests of the method as it's run here weren't blind: the calculation, and our rules for which values count, were refined after results on those cases had been seen, though nothing was fitted to them."}, "values": {"stable_charges": null, "transition_levels": null}}, "DD-RSH-CAM": {"method": {"name": "DD-RSH-CAM supercell at one k-point, with the atoms relaxed from where r²SCAN left them after a search in PBEsol, and corrected for its size, with r²SCAN's changes of energy in a larger supercell of 160 atoms", "program": "Our DFT code, after the semilocal runs in VASP 6.6.1, with our own scripts for the search, the relaxations and the size correction", "known_error": "As it's run here, against 16 measured levels of s and p elements on a site (13 in Si or Ge), this method was 0.10 eV off on average, or 10% of the gap (42% at worst), and mostly too high, where guessing mid-gap is 31% off. That passed our mark. It gave no value for 2 more. The tests of the method as it's run here weren't blind: the calculation, and our rules for which values count, were refined after results on those cases had been seen, though nothing was fitted to them."}, "values": {"host_band_gap_eV": 8.53, "stable_charges": null, "transition_levels": [{"charges": "+1/0", "above_valence_band_eV": null, "below_conduction_band_eV": null}]}}}, "agreement": "This defect has settled charges or levels only in r²SCAN, so no other functional confirms them.", "formation_energy_from_the_elements_in_mid_gap": {"about": "The guest comes from its element at 0 K, and any atom that it replaces returns to its own, so no compound limits their chemical potentials. The Fermi level is in the middle of HSE06's gap, and each method has its own lowest charge there. The elements have r²SCAN's structures and magnetic orders in each method, but for weak moments and moves worth under 0.05 eV, and any change that r²SCAN found in a larger supercell is added in each. Unless it's noted otherwise, the r²SCAN and rev-vdW-DF2 values are VASP's, shifted by our DFT code's difference from it on single points in r²SCAN. The HSE06 value comes from the same code and supercells as its levels, with no dispersion forces. The rev-vdW-DF2 value comes from single points in VASP on r²SCAN's structures and spins, at each charge within 0.5 eV of the lowest in r²SCAN. HSE06's and rev-vdW-DF2's formation energies haven't been checked against measurements.", "r²SCAN": {"program": "VASP, shifted towards our DFT code", "charge": 0, "energy_eV": 0.63}, "HSE06": {"no_value": "It isn't settled in this method."}, "rev-vdW-DF2": {"program": "VASP, shifted towards our DFT code", "charge": 0, "energy_eV": 0.53}, "agreement": {"on_the_sign": "they agree", "spread_eV": 0.1, "spread_as_percent_of_the_mean_size": 17}}, "explaining_quantities": {"about": "These are for the first supercell, and the charges that came out stable, except those whose energy is only an estimate. Each functional relaxes from the last one's structure, and stops once it's predicted to gain under 8 meV more (16 in r²SCAN, after its first step), so distances may be a few hundredths of an Å off its own minimum, or still the last one's. One k-point can split bonds that should be equal, by as much as 6% for a soft centre in a narrow gap, and so a splitting of that size doesn't show a real distortion. A guest's move off its site may be false too. Orbitals are Kohn–Sham ones at the supercell's one k-point, which misses the band edges, and count from that functional's own valence-band top with no correction for the cell's charge, so they aren't transition levels. The nearest atoms needn't all be bonded.", "host_band_edges_on_r²SCAN's_structure_with_the_mean_potentials_aligned": {"r²SCAN": {"valence_band_top_eV": 0.0, "conduction_band_bottom_eV": 5.66}, "HSE06": {"valence_band_top_eV": -0.84, "conduction_band_bottom_eV": 5.7}}, "host_static_permittivity_in_r²SCAN_principal_values": [9.8, 9.8, 9.8], "r²SCAN": {"moments_and_shares": "within VASP's atomic spheres", "nearest_atoms_of_the_replaced_atom_Å": {"O": [2.1, 2.1, 2.1, 2.1, 2.1, 2.1]}, "by_charge": {"+1": {"is_settled": false, "nearest_atoms_Å": {"O": [2.2, 2.22, 2.22, 2.22, 2.22, 2.27]}, "guest_off_its_site_Å": 0.01, "largest_move_of_a_host_atom_Å": 0.2, "percent_of_the_trapped_carrier_on_the_guest": 1}, "0": {"nearest_atoms_Å": {"O": [2.23, 2.23, 2.23, 2.23, 2.23, 2.23]}, "guest_off_its_site_Å": 0.0, "largest_move_of_a_host_atom_Å": 0.13, "the_cell's_moment_μB": 0, "highest_filled_orbital": {"eV": -0.12, "percent_on_the_guest": 0}, "lowest_empty_orbital": {"eV": 6.38, "percent_on_the_guest": 1}}}}, "HSE06": {"moments_and_shares": "Hirshfeld's and Voronoi's, in our DFT code", "nearest_atoms_of_the_replaced_atom_Å": {"O": [2.1, 2.1, 2.1, 2.1, 2.1, 2.1]}, "by_charge": {"0": {"is_settled": false, "nearest_atoms_Å": {"O": [2.21, 2.21, 2.21, 2.21, 2.21, 2.21]}, "guest_off_its_site_Å": 0.0, "largest_move_of_a_host_atom_Å": 0.11, "the_cell's_moment_μB": 0, "highest_filled_orbital": {"eV": -0.13, "percent_on_the_guest": 0}, "lowest_empty_orbital": {"eV": 7.3, "percent_on_the_guest": 1}}}}, "DD-RSH-CAM": {"moments_and_shares": "Hirshfeld's and Voronoi's, in our DFT code", "nearest_atoms_of_the_replaced_atom_Å": {"O": [2.1, 2.1, 2.1, 2.1, 2.1, 2.1]}, "by_charge": {"+1": {"is_settled": false, "nearest_atoms_Å": {"O": [2.21, 2.22, 2.22, 2.22, 2.22, 2.26]}, "guest_off_its_site_Å": 0.02, "largest_move_of_a_host_atom_Å": 0.2, "the_cell's_moment_μB": 1, "moment_on_the_guest_μB": 0.0, "highest_filled_orbital": {"eV": -0.17, "percent_on_the_guest": 0}, "lowest_empty_orbital": {"eV": 3.55, "percent_on_the_guest": 0}}, "0": {"is_settled": false, "nearest_atoms_Å": {"O": [2.21, 2.21, 2.21, 2.21, 2.21, 2.22]}, "guest_off_its_site_Å": 0.0, "largest_move_of_a_host_atom_Å": 0.11, "the_cell's_moment_μB": 0, "highest_filled_orbital": {"eV": -0.14, "percent_on_the_guest": 0}, "lowest_empty_orbital": {"eV": 9.34, "percent_on_the_guest": 1}}}}}, "structure": {"host": {"relaxed_in": "r²SCAN", "relaxed_by": "our DFT code", "cell": {"a": 4.204}, "sites": [["Mg", "4a", 0, 0, 0], ["O", "4b", 0.5, 0.5, 0.5]], "starting_structure": "a measured one from the Crystallography Open Database"}, "defect_in_r²SCAN": {"supercell_vectors_Å": [[-6.306, 4.204, 6.306], [-6.306, -6.306, 4.204], [6.306, 4.204, 6.306]], "the_16_nearest_atoms_from_the_guest_by_charge_Å": {"+1, not settled": [["O", 2.2, 0.01, 0.0], ["O", -0.02, 2.22, -0.01], ["O", -0.01, 0.01, 2.22], ["O", -0.01, 0.01, -2.22], ["O", 0.01, -2.22, 0.0], ["O", -2.27, -0.1, 0.0], ["Mg", -2.04, -2.19, 0.0], ["Mg", 2.13, -2.13, 0.0], ["Mg", 0.0, 2.13, 2.12], ["Mg", 2.13, 0.0, -2.12], ["Mg", 2.13, 0.0, 2.13], ["Mg", 0.01, 2.13, -2.13], ["Mg", 2.13, 2.13, 0.0], ["Mg", 0.01, -2.13, -2.13], ["Mg", 0.01, -2.12, 2.14], ["Mg", -2.13, -0.01, -2.15]], "0": [["O", 0.0, 2.23, 0.0], ["O", 0.0, 0.0, 2.23], ["O", -2.23, 0.0, 0.0], ["O", 0.0, -2.23, 0.0], ["O", 0.0, 0.0, -2.23], ["O", 2.23, 0.0, 0.0], ["Mg", 0.0, 2.12, 2.13], ["Mg", 0.0, 2.12, -2.12], ["Mg", 0.0, -2.13, 2.12], ["Mg", -2.13, 0.0, 2.12], ["Mg", 2.13, 2.13, 0.0], ["Mg", 2.13, 0.0, 2.12], ["Mg", 2.13, -2.13, 0.0], ["Mg", 0.0, -2.13, -2.13], ["Mg", -2.13, 2.12, 0.0], ["Mg", 2.13, 0.0, -2.13]]}}}, "notes": {"on all the methods": ["Charges from +2 to −2 were calculated, in a supercell of 78 atoms whose images lie 9.9 Å apart. There, at one mean-value k-point, away from Γ, VASP relaxed 19 defect structures with PBEsol, and then, with r²SCAN, the best at each charge that the defect held. A relaxation stops, often at its first step in the second functional, once it is predicted to gain under 4 meV more in the first or 8 meV in the second (16 after its first step), and that gain is counted. One that runs out of steps may have up to 50 meV left. The size correction (after Kumagai and Oba) uses a static permittivity of 9.8. Of the structures in PBEsol, 4 began from random distortions, at a charge of 0. Where PBEsol left other forms near the best there, the lowest few were relaxed in r²SCAN too. That stage found no clearly lower state that is counted.", "An electron that might trap itself beside it wasn't sought.", "Every value leaves out spin–orbit coupling, which in r²SCAN hardly changes the host's gap.", "The host was relaxed with its symmetry kept. On a coarser k-mesh that both codes took, VASP's gap with the supercell's PAW files differs from our DFT code's in HSE06 by −0.033 eV (−0.5%), and in DD-RSH-CAM by −0.105 eV (−1.2%). The conduction-band bottom is set by our DFT code's gap, so depths below it from VASP's cells would change by as much against VASP's own.", "DD-RSH-CAM's share of exact exchange comes from the electronic permittivity in r²SCAN, and wasn't made self-consistent. Fitted to the screening in the random-phase approximation on r²SCAN's bands, its inverse range is 1.47 Å⁻¹.", "The search can still miss a lower structure. In 91 settled defects of a random sample, twelve further random starting structures at each charge that they held lowered the least energy at some Fermi level by over 0.1 eV in 11, in r²SCAN's first supercell. The median of those falls was 0.4 eV (17% of the gap), and the largest 1.9 eV. Counting unstable charges too, 27 of 424 states fell by over 0.1 eV. This record's values include no such further random structures.", "To scale any error here, 0.1 eV is 1.5% of this crystal's gap in HSE06. The tests and other runs of ours that the methods' notes cite mostly used earlier builds of the programs."], "on r²SCAN": ["Aligned by the mean electrostatic potential, HSE06's valence-band top lies 0.84 eV below r²SCAN's, and its conduction-band bottom 0.04 eV above r²SCAN's, whose gap is 5.66 eV with the supercell's settings. Unless it is said below, a deep level stays put while those edges move, so its depth changes by that edge's shift.", "With r²SCAN, VASP also relaxed the states that are stable or nearly so in a larger supercell, of 160 atoms whose images lie 12.6 Å apart, and corrected them likewise. That changed their energies by −0.03 eV at +1 with the hole trapped and −0.02 eV at 0. The results include those changes, while the structures and the relaxation that follows a capture are the first cell's. Any other charge takes the change of the nearest one that was repeated without a trapped carrier. Counting from the valence-band top, the first cell alone gave (+1/0) at 0.43 eV. Not all of that is settled.", "At a charge of 0, it has 6 O at 2.23 Å, where Mg had 6 O at 2.10 Å. At a charge of +1 the defect has the localised hole. It is shared by two O, which close from 2.90 to 2.72 Å and hold 50% and 26% of its orbital.", "The following capture's numbers are only for information, and aren't settled, since the energy of one of its two charges isn't. At a charge of +1 the defect can capture an electron from the conduction-band bottom, which frees 6.09 eV. The atoms then move, by 1.2 amu^½ Å in mass-weighted distance, and give 1.08 eV to phonons, so the emission peaks at 5.01 eV. Of that relaxation, 0.49 eV is the correction for the cell's size, mostly for the ions' polarisation beyond it. The motion and its forces are only those within the cell. By the forces that set off that motion, the phonons' mean energy is 68 meV, and so the Huang–Rhys factor is 16. That makes the band 0.64 eV wide at half its height in the cold, and 0.68 eV at 300 K. The two states' parabolas cross 5.8 eV up, which is the classical barrier to capture without light. Any error in HSE06's gap passes into these energies.", "A hole traps itself beside it by 0.45 eV, and in the perfect crystal by 0.33 eV, so the defect hardly binds it, and the energy and levels at a charge of +1 aren't counted.", "These numbers aren't settled, and are only for information. With the Fermi level at the valence-band top, the formation energy came out at 3.66 eV at a charge of +2 and 0.65 eV at +1. A localised carrier's energy is from an orbital of the distorted cell without it, and moves with its band edge from r²SCAN to HSE06. Counted from the valence-band top, the runs put the level (+1/0) at 0.45 eV.", "O₂ is taken as no richer than at 1000 K and 1 bar, and all else is at 0 K.", "HSE06 often makes so wide a gap too narrow, by a few tenths of an eV or, in the widest, by over 2 eV, so levels may lie further from one edge or both than is given, and one just inside the true gap may be missed. The edges' error also passes into the formation energies of charged states, and of those with a shallow or localised carrier.", "The chemical potentials rest on energies at 0 K in r²SCAN, by our DFT code, of the elements, the host and any competing phases, each relaxed within its symmetry and searched for lower magnetic states in small cells. Those phases were picked from lists of known and predicted crystals by earlier calculations and learned potentials' estimates, so one may have been missed. Unmeasured cells that seem to be only the host with a little of the guest weren't counted.", "The formation energy depends only on the difference between the two chemical potentials, and other pairs may give the same.", "Only the nearest neighbours are listed, so longer bonds may be left out."], "on HSE06": ["Our DFT code then relaxed the perfect cell and three of the defect's structures in HSE06, on the same lattice. The perfect cell's atoms hardly moved. The valence-band top is the perfect cell's highest level, moved by HSE06's step from its k-point to the true top, and the gap of 6.5 eV is HSE06's by our DFT code.", "At each structure's end our DFT code searched for a lower electronic state, with the net spin free. The atoms were held in that search, so it can miss a state that is lower only once they have moved. For the states that count it found none more than 0.03 eV lower.", "With r²SCAN, VASP also relaxed the states that are stable or nearly so in a larger supercell, of 160 atoms whose images lie 12.6 Å apart, and corrected them likewise. That changed their energies by −0.03 eV at +1 and −0.02 eV at 0. HSE06 wasn't run in that cell, and its energies at those charges are given the same changes. Any other charge takes the change of the nearest one that was repeated without a trapped carrier. Where its own hole is spread and not trapped, that state takes the change of the one without it.", "Its levels in HSE06 aren't settled, since the study in r²SCAN, with self-interaction taken out, traps a hole on it, and the hybrid binds it less than that study does, and by under 0.6 eV if at all, starting from a structure from that study.", "Counting from the valence-band top, the study from r²SCAN's energies, in the same gap, has (+1/0) at 0.45 eV. That study's energy at a charge of +1 isn't plain r²SCAN's, whose self-interaction tends to spread a carrier. The trapped hole's energy is taken from its orbital, as calculated in the same structure without that carrier. Not all of that study's levels are settled.", "These further numbers aren't settled. A state at a charge of +1 isn't counted, since some of the charge is in a band. If it is counted, then by HSE06's own states, at +2, +1 and 0, (+1/0) lies 0.29 eV inside the valence band, and the charge is 0 throughout the gap. The energy of so spread a hole depends on the cell. At its one k-point, the perfect crystal's highest filled level lies 0.12 eV below the valence-band top, and the hole gains up to 0.18 eV by exchange with itself."], "on DD-RSH-CAM": ["Our DFT code then relaxed the perfect cell and three of the defect's structures in DD-RSH-CAM, on the same lattice. The perfect cell's atoms hardly moved. The valence-band top is the perfect cell's highest level, moved by DD-RSH-CAM's step from its k-point to the true top, and the gap of 8.5 eV is DD-RSH-CAM's by our DFT code. DD-RSH-CAM's share of exact exchange falls from 100% at short range to 33% at long range, which is the inverse of the crystal's electronic permittivity, and is half way between at 0.3 Å.", "The study in r²SCAN has these doubts. A hole traps itself beside it by 0.45 eV, and in the perfect crystal by 0.33 eV, so the defect hardly binds it, and the energy and levels at a charge of +1 aren't counted. The hybrid started only from its structures, so a level beside a charge of +1 isn't settled here either.", "At each structure's end our DFT code searched for a lower electronic state, with the net spin free. The atoms were held in that search, so it can miss a state that is lower only once they have moved. For the states that count it found none more than 0.03 eV lower.", "With r²SCAN, VASP also relaxed the states that are stable or nearly so in a larger supercell, of 160 atoms whose images lie 12.6 Å apart, and corrected them likewise. That changed their energies by −0.03 eV at +1 and −0.02 eV at 0. DD-RSH-CAM wasn't run in that cell, and its energies at those charges are given the same changes. Any other charge takes the change of the nearest one that was repeated without a trapped carrier. Where its own hole is spread and not trapped, that state takes the change of the one without it.", "As the Fermi level rises through the gap, the defect's charge seems to go from +1 to 0. (+1/0) isn't settled, and came out 1.06 eV above the valence-band top and 7.46 eV below the conduction-band bottom. No negative state was found to be stable in the gap.", "Counting from the valence-band top, the study from r²SCAN's energies, in HSE06's gap of 6.5 eV, has (+1/0) at 0.45 eV. That puts (+1/0) 6.09 eV below HSE06's conduction-band bottom. That study's energy at a charge of +1 isn't plain r²SCAN's, whose self-interaction tends to spread a carrier. The trapped hole's energy is taken from its orbital, as calculated in the same structure without that carrier. Not all of that study's levels are settled.", "At a charge of 0, it has 6 O at 2.21 Å, where Mg had 6 O at 2.10 Å. At a charge of +1, with one unpaired electron and 77% of the atoms' spin on one O, it has 6 O at 2.21 to 2.26 Å, where Mg had 6 O at 2.10 Å.", "At a charge of +2 it can rearrange, but the best such structure that was found misses being stable by 0.64 eV where it comes nearest: it has 6 O at 2.09 to 2.25 Å, where Mg had 6 O at 2.10 Å, and lies 0.3 Å off the site, and 2 O atoms have moved 0.7 Å off their sites, and two O have formed a bond of 1.52 Å.", "The defect's own relaxation in DD-RSH-CAM gained 0.19 eV at +2, 0.13 eV at +1 and 0.02 eV at 0. With self-interaction taken out, the study in r²SCAN traps a hole 0.45 eV from the valence-band top, at a charge of +1. Methods can differ by half an eV or more on such a carrier, even on one structure.", "The following capture's numbers are only for information, and aren't settled, since its level isn't. At a charge of +1 the defect can capture an electron from the conduction-band bottom, which frees 7.46 eV. The atoms then move, by 1.6 amu^½ Å in mass-weighted distance, and give 1.44 eV to phonons, so the emission peaks at 6.03 eV. Of that relaxation, 0.38 eV is the correction for the cell's size, mostly for the ions' polarisation beyond it. The motion and its forces are only those within the cell. By the forces that set off that motion, the phonons' mean energy is 67 meV, and so the Huang–Rhys factor is 21. That makes the band 0.73 eV wide at half its height in the cold, and 0.79 eV at 300 K. The two states' parabolas cross 6.3 eV up, which is the classical barrier to capture without light. Any error in DD-RSH-CAM's gap passes into these energies.", "In our tests on oxides of Zn, Cd or main-group metals, DD-RSH-CAM's gap was usually wider than the measured one, in nine of them by 0.7 eV on average. So this gap may be too wide, and levels may lie nearer one edge or both than is given.", "The search can miss holes that are trapped on separate anions, and the hybrid was given a further start for them only where its notes say so, on one choice of atoms. So a state with several holes may lie lower than any here, by some tenths of an eV or more, which would move or add levels on the valence band's side.", "Only the nearest neighbours are listed, so longer bonds may be left out."]}, "run_times": ["HSE06 single point, with a search for lower states, in our DFT code (78 atoms): 170 s on 8 vCPUs (AMD EPYC).", "HSE06 relaxation, with a search for lower states, in our DFT code (78 atoms): 87 s on 8 vCPUs (AMD EPYC).", "HSE06 band edges of the host in our DFT code (2 atoms): 5 s on 16 vCPUs (AMD EPYC).", "HSE06 relaxation, with a search for lower states, in our DFT code, 3 runs (78 atoms): 15 to 21 s each on one H200.", "DD-RSH-CAM single point, with a search for lower states, in our DFT code (78 atoms): 275 s on 8 vCPUs (AMD EPYC).", "DD-RSH-CAM relaxation, with a search for lower states, in our DFT code (78 atoms): 150 s on 8 vCPUs (AMD EPYC).", "DD-RSH-CAM band edges of the host in our DFT code (2 atoms): 6 s on 16 vCPUs (AMD EPYC).", "DD-RSH-CAM relaxation, with a search for lower states, in our DFT code, 3 runs (78 atoms): 19 to 42 s each on one H200.", "DD-RSH-CAM single point, with a search for lower states, in our DFT code (78 atoms): 10 s on one H200.", "r²SCAN single point, with a search for lower states, in our DFT code, 3 runs (78 atoms): 35 to 47 s each on 8 vCPUs (AMD EPYC, Intel Xeon).", "r²SCAN single point of a reference in our DFT code, 2 runs (1 to 2 atoms): 3 to 4 s each on 8 vCPUs (AMD EPYC)."]}